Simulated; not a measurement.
{"formula": "Sr4SeS3", "space_group": "C2/m", "property": "quasiparticle band gap", "method": {"name": "G₀W₀ from r²SCAN, without phonons or spin–orbit coupling, but for the values that name the coupling", "program": "dft", "known_error": "In our tests on 44 semiconductors without heavy atoms, none an oxide, G₀W₀ from r²SCAN missed the measured band gap by 0.15 eV on average, and was more often too wide."}, "notes": ["For the gap with spin–orbit coupling, each band edge is moved as the coupling moves it in r²SCAN.", "Excitons absorb light below this gap: by some tens of meV in a covalent semiconductor, by up to several tenths of an eV in an oxide, and by 1 to 4 eV where molecular ions or separate groups, such as NO₂⁻ or VO₄³⁻, hold them.", "The DFT code gives the quasiparticle levels, and our own scripts extrapolate them in plane waves and k-points and interpolate them onto a denser mesh of k-points.", "Coordinates of k are in the reciprocal axes of the conventional cell."], "structure": {"cell": {"a": 14.241, "b": 4.293, "c": 7.44, "beta": 100.04}, "sites": [["Sr", "4i", 0.1255, 0, 0.3804], ["Sr", "4i", 0.3714, 0, 0.129], ["Se", "2a", 0, 0, 0], ["S", "2d", 0, 0.5, 0.5], ["S", "4i", 0.2514, 0, 0.7491]], "relaxed_in": "r²SCAN+rVV10", "starting_structure": "a calculated one from the Materials Project"}, "values": {"band_gap_eV": 4.21, "gap_type": "indirect", "valence_top_at": "Γ", "conduction_bottom_at": "zone-boundary point k = (0.5, 0.5, −0.5)", "least_direct_gap_eV": 4.58, "least_direct_gap_at": "zone-boundary point k = (1, 0, 0)", "numerical_error_eV": 0.07, "quasiparticle_weight_at_valence_top": 0.79, "quasiparticle_weight_at_conduction_bottom": 0.82, "gap_between_the_same_states_in_r²SCAN_eV": 2.77, "gap_between_the_same_states_with_bare_exchange_eV": 9.3, "band_gap_with_spin_orbit_eV": 4.15, "least_direct_gap_with_spin_orbit_eV": 4.53}, "ground_state": {"method": "r²SCAN+rVV10", "program": "dft", "energy_above_hull_meV_per_atom": 5, "band_gap_eV": 2.72, "magnetic_order": "none"}, "notes_on_the_results": {"notes": ["G₀W₀ starts from r²SCAN without rVV10, whose gap on this structure is 2.77 eV.", "On 30 k-points, with the screening and the empty bands cut off at 100 eV, G₀W₀'s gap is an unconverged 3.92 eV. Extrapolating the mesh, from 12 and 30 points, changes that by +0.01 eV. Extrapolating the basis, by runs with harder PAW files and cutoffs of up to 260 eV on a coarser mesh, and by a remainder that is fitted to higher cutoffs in small cells, changes it by +0.28 eV. The numerical error is about ±0.07 eV, mostly from the basis."]}, "run_times": {"this_property": ["G₀W₀@r²SCAN quasiparticle energies with their ground state, 4 runs (8 atoms): from 12 s (4 k-points, 546 bands, 100 eV screening cutoff) to 34 s (4 k-points, 1,115 bands, 165 eV screening cutoff) on 4 vCPUs (Intel Xeon), summing to 87 s.", "G₀W₀@r²SCAN quasiparticle energies with their ground state, 2 runs (8 atoms): 30 s (30 k-points, 546 bands, 100 eV screening cutoff) and 48 s (4 k-points, 2,169 bands, 260 eV screening cutoff) on 16 vCPUs (Intel Xeon).", "r²SCAN+rVV10 single point with band energies (8 atoms, 48 k-points, bands at 11 k-points): 11 s on 4 vCPUs (Intel Xeon).", "r²SCAN single point, 2 runs (8 atoms): 8 s (48 k-points) and 12 s (200 k-points) on 4 vCPUs (AMD EPYC).", "r²SCAN single point with band energies, 3 runs (8 atoms, 48 k-points): from 8 s (bands at 15 k-points) to 19 s (bands at 97 k-points) on 4 vCPUs (AMD EPYC), summing to 37 s.", "r²SCAN+SOC single point with band energies (8 atoms, 48 k-points, with a search for the band edges over many further k-points): 22 s on 16 vCPUs (Intel Xeon).", "Together these used 37 vCPU-minutes."]}}